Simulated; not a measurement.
{"material": "amorphous Sb₁₈Si₁₇Se₃₃.₁S₃₁.₉", "family": "chalcogenide glasses", "design": {"Ge": 0, "As": 0, "Sb": 18, "Si": 17, "Ga": 0, "chalcogens": {"Se": 51, "S": 49}}, "nominal_atomic_percent": {"Sb": 18, "Si": 17, "Se": 33.15, "S": 31.85}, "method": "Two learned potentials were used, both NEPs fitted to r²SCAN-D3. The second is the first, fitted further with 1,739 structures of Sb with S, Se or Te. The first cooled 16 melts of about 400 atoms from 1400 K at 0.5 K/ps in LAMMPS. The second cooled 16 melts of about 400 atoms from 1400 K at 0.5 K/ps in LAMMPS. The melts were cooled under 0.1 GPa, which was then released. The density and the number density are the first potential's, at 300 K, over the 16 of its glasses that stayed amorphous. The neighbours are the second's, at 300 K, over the 16 of its own that stayed amorphous, and its density is given apart, as that hasn't been compared with measurements. The mean coordination counts an atom's neighbours, which lie within 1.18 times the sum of the covalent radii. The neighbours are counted in the same way. The rest are means over small cells of about 78 atoms, which the second potential quenched faster, at its own density. r²SCAN-D3 in the DFT code relaxed the atoms without spin, with the volume held, and HSE06 was run on the result. A gap lies between a cell's highest filled and lowest empty levels at Γ. The gap without tail states leaves about four orbitals per hundred atoms out of each band. The formation energy is from the elements' crystals, with no correction. The quench is many orders of magnitude faster than any real melt's, and the glass has no hydrogen or pores, so a deposited film may be denser or lighter. This composition may crystallise or unmix when it is really melted. The potentials' structures are approximate, which can leave the gaps a little too narrow, and the second's haven't been compared with measurements. No glass with Sb and without Ge was compared with measurements. In such selenides the first potential has given Sb four Se at 2.72 Å, where measured Ge–Ga–Sb–Se glasses have three at 2.58 Å, so its network, and with it the density, may be an artefact.", "check_against_measurements": {"summary": "This method's density was compared with 44 bulk chalcogenide glasses. It was 5% low on average and 12% low at worst, and a change between any two was off by 4.4% (root mean square). Between like glasses of one series it did no better than keeping the volume of an atom constant. The error follows the composition, for a reason that is unchecked. Ge–As–Se glasses with at most 25% Ge and at least 60% Se were 6 to 10% too light and GeS₂ 12%, while selenides with 33 to 40% Ge were within 2%, glasses with Ga within about 3%, and tellurides 0 to 5% too light. The number density is the same quantity over the known mean mass, so it has the same errors. No deposited film was compared, and nor was any gap, formation energy or coordination number.", "properties": {"density": {"bar": "met", "least_change_taken_as_resolved": "13%"}, "number density": {"bar": "met", "least_change_taken_as_resolved": "13%"}}}, "density_g_per_cm3": {"mean": 3.461, "standard_error": 0.007}, "atoms_per_nm3": {"mean": 33.042, "standard_error": 0.068}, "mean_coordination": {"mean": 2.554, "standard_error": 0.004}, "formation_energy_ev_per_atom": {"mean": -0.379, "standard_error": 0.004}, "r2scan_gap_ev": null, "r2scan_gap_without_tail_states_ev": {"mean": 2.231, "standard_error": 0.033}, "hse06_gap_ev": null, "hse06_gap_without_tail_states_ev": {"mean": 2.769, "standard_error": 0.029}, "each_glass_density_g_per_cm3": [3.474, 3.473, 3.501, 3.454, 3.436, 3.508, 3.51, 3.472, 3.458, 3.441, 3.458, 3.427, 3.42, 3.427, 3.446, 3.473], "neighbours": {"Sb": {"Si": {"number": 0.001, "distance_angstrom": 2.923}, "S": {"number": 0.938, "distance_angstrom": 2.49}, "Se": {"number": 2.117, "distance_angstrom": 2.64}}, "Si": {"Sb": {"number": 0.001, "distance_angstrom": 2.923}, "Si": {"number": 0.031, "distance_angstrom": 2.584}, "S": {"number": 2.665, "distance_angstrom": 2.136}, "Se": {"number": 1.336, "distance_angstrom": 2.281}}, "S": {"Sb": {"number": 0.53, "distance_angstrom": 2.49}, "Si": {"number": 1.422, "distance_angstrom": 2.136}, "S": {"number": 0.014, "distance_angstrom": 2.065}, "Se": {"number": 0.037, "distance_angstrom": 2.224}}, "Se": {"Sb": {"number": 1.15, "distance_angstrom": 2.64}, "Si": {"number": 0.686, "distance_angstrom": 2.281}, "S": {"number": 0.036, "distance_angstrom": 2.224}, "Se": {"number": 0.18, "distance_angstrom": 2.356}}}, "small_cells": {"asked": 6, "relaxed": 6, "with_hse06": 6, "whose_relaxation_ended_early": 0, "with_crystalline_order": 0}, "second_potentials_density_g_per_cm3": {"mean": 3.378, "standard_error": 0.011}, "notes_on_the_results": {"why_null": "Values of r2scan_gap_ev and hse06_gap_ev that aren't known to be sound are left out."}, "run_times": ["the first learned potential's quench at 0.5 K/ps in LAMMPS, 4 melts to a run, 4 runs (399 to 401 atoms): 5,213 to 8,004 s each on 4 vCPUs (AMD EPYC).", "the second learned potential's quench at 0.5 K/ps in LAMMPS, 16 melts to a run: 7,479 s on 16 vCPUs (AMD EPYC).", "the second learned potential's quench of small cells in LAMMPS, 6 cells to a run: 116 s on 8 vCPUs (AMD EPYC).", "r²SCAN-D3 relaxation of the atoms in the DFT code, 6 cells to a run: 1,252 s on 16 vCPUs (Intel Xeon).", "HSE06 single point, 6 cells to a run: 155 s on 16 vCPUs (Intel Xeon).", "r²SCAN-D3 single point, 6 cells to a run: 57 s on 16 vCPUs (Intel Xeon)."]}